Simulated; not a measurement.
{"material": "amorphous SiO₂/largely crystalline HfO₂ with an oxide layer of 50% Mg and 50% Sc, at 10.9×10¹⁴ cations/cm²", "family": "thinner and thicker dipole layers between amorphous silica and largely crystalline hafnia", "design": {"dopant": "Sc", "codopant": "Mg", "share": 50, "cations": 12}, "added_cations_1e14_per_cm2": {"Mg": 5.44, "Sc": 5.44}, "method": "Learned potentials made this structure. NEP89 quenched the two films, and PET-MAD relaxed them, and then, with every mass set to 25 u, melted the middle of the stack at 5000 K, held it at 3200 K for 4.5 ps, cooled it to 1400 K in 9 ps and then to 100 K, and relaxed it. r²SCAN at 500 eV (PAW, Γ point, dipole correction) then relaxed it for up to 12 steps, towards 0.12 eV/Å. Atoms tagged 0 stayed where the potentials put them, and those tagged 2 moved as one body. The undoped stacks' and crystalline oxides' values were calculated beforehand in the DFT code, with the same PAW files. A threshold shift is the vacuum step of a blank, which is the same stack with a layer of HfO₂, less this stack's. The blank's layer has as many cations as this one. What HSE06 adds to the blank is taken from a blank with eight. No cell was tested for whether bonds still join the silica to the hafnia.", "check_against_measurements": "At this dose the method failed its check. With La, Al and Y, mean shifts from the blank were 0.37 V off, where predicting no shift gives 0.29, though the three came out in the measured order. From the stack with no layer, which wasn't the check's zero, they were 0.20 V off. The measured values were interpolated or scaled from other doses, and the other elements and quantities are unchecked at this one. Measured with Mg alone, in other stacks: −0.2 V (Ritzenthaler et al., ICICDT 2015) and −0.5 V (Sato et al., VLSI Symposium 2008), both at unknown doses. Measured with Sc alone, in other stacks: −0.05 V for a whole film of its oxide, with fixed charge taken out (Adachi et al., ECS Transactions 11(4), 157, 2007).", "limits": "There is no silicon channel, gate metal or fixed charge, and the layer was put at the interface by hand. The potentials have no explicit long-range electrostatics. PET-MAD's energies favour large dipoles more than r²SCAN's do, so it probably exaggerates differences between layers. The slab's free faces can set its gap. The melt's height is fixed by an assumed volume for each oxide, which the added thickness mostly repeats.", "note": "This is one small glass. Its step scatters from glass to glass by 0.6 to 1.2 V, depending on the layer, so only the mean of many is a prediction. A state's shares are as the DFT code divides it among the atoms, and another division would give other shares.", "zero_of_the_shifts": "The blank only adds HfO₂ to HfO₂, which should shift nothing, yet its vacuum step lies 0.41 ± 0.05 V from that of the stack with no layer, for an unknown cause. So the zero of these shifts is unsure by about that much, and those from the blank were mostly more negative than the measured ones.", "threshold_shift_of_all_cells_V": {"mean": -0.558, "standard_error": 0.078, "cells": 127, "mean_from_the_stack_with_no_layer": -0.146}, "r2SCAN": {"vacuum_step_hafnia_less_silica_eV": -0.415, "slab_gap_eV": 4.013, "highest_filled_state_shares": {"O": 0.95, "Si": 0.0, "Hf": 0.05, "Mg": 0.0, "Sc": 0.0}, "lowest_empty_state_shares": {"O": 0.45, "Si": 0.03, "Hf": 0.15, "Mg": 0.04, "Sc": 0.33}, "threshold_shift_V": -0.642, "largest_force_left_eV_per_angstrom": 0.083, "dopants": {"Mg": {"effective_coordination_number": 3.95, "oxygen_bond_angstrom": 1.958, "share_of_its_oxygens_on_Si": 0.57, "share_of_its_oxygens_on_Hf": 0.52}, "Sc": {"effective_coordination_number": 4.95, "oxygen_bond_angstrom": 2.071, "share_of_its_oxygens_on_Si": 0.4, "share_of_its_oxygens_on_Hf": 0.6}}, "Si_O_Si_bridges": 38, "oxygens_on_one_Si": 20, "O_O_bonds": 0}, "structure_from_the_learned_potentials": {"cell_angstrom": [10.5, 10.5, 29.0], "elements": "O Si O O Si O O O Si O O O Si Si O O Si O O Si Si Si O O O O O O O Si Si O O Si O Si Si O Si O O O O O O O Si O O Si O Si O Si O Si O O O Si O O O Si O O Si Si O O O O O O Hf O O Hf O Hf O Hf O O Hf O O O O O O Hf O O Hf Hf O O Hf O Hf O O O O O O Hf Hf Hf O Hf O Hf Hf O Hf O O O O Hf O O O Hf Hf O O Hf O O O Hf O O Hf O O O Hf O O O O Mg O Sc Mg O Sc Mg Mg O Sc O O Sc Sc O Mg O O O O Sc Mg O O O O", "tags": "111010011110011110000000011011011100110100001000111110100110100100001011222122221211212122112121111122112111112221121122112212211222121112221221111111111111111111111111111", "positions_angstrom": [[10.289, 8.483, 16.643], [6.523, 7.27, 17.744], [6.007, 6.209, 8.985], [5.727, 4.44, 7.168], [2.718, 8.034, 10.704], [9.86, 3.636, 5.769], [4.069, 10.345, 7.507], [9.766, 9.538, 10.149], [0.607, 10.224, 10.723], [6.828, 3.746, 9.452], [0.712, 8.208, 13.856], [3.89, 1.062, 5.165], [5.192, 7.603, 5.953], [7.283, 2.468, 12.466], [1.031, 4.472, 9.507], [3.325, 5.603, 8.867], [1.681, 5.831, 9.031], [2.062, 2.992, 5.517], [9.553, 6.292, 5.927], [6.739, 4.906, 8.326], [4.602, 10.347, 5.962], [10.162, 10.208, 6.395], [0.714, 2.523, 7.705], [4.682, 3.587, 5.081], [3.867, 2.398, 7.423], [8.84, 5.239, 17.952], [0.661, 0.009, 12.288], [0.279, 1.008, 5.597], [8.774, 2.066, 8.888], [8.597, 8.729, 9.282], [3.622, 2.554, 5.804], [5.663, 2.236, 12.713], [3.275, 7.767, 12.203], [7.165, 7.864, 12.072], [6.201, 0.14, 6.13], [4.479, 6.776, 8.796], [4.519, 6.782, 12.748], [0.66, 1.299, 10.08], [4.22, 1.172, 8.449], [1.971, 9.435, 10.403], [7.399, 4.626, 5.193], [4.439, 8.884, 5.255], [8.222, 4.952, 7.64], [5.248, 6.187, 5.158], [5.895, 1.394, 8.822], [1.017, 6.368, 7.634], [5.783, 4.693, 5.576], [9.318, 7.638, 8.262], [2.489, 3.367, 11.686], [10.305, 4.676, 15.272], [1.612, 6.924, 10.259], [0.66, 9.83, 13.751], [9.642, 10.036, 14.282], [8.778, 4.847, 6.093], [7.744, 8.133, 10.545], [7.301, 9.563, 6.632], [8.658, 9.953, 5.854], [3.389, 1.341, 9.761], [3.992, 5.273, 12.607], [10.303, 7.266, 7.018], [7.434, 1.641, 11.025], [10.142, 0.188, 7.949], [4.367, 7.405, 7.323], [7.2, 2.153, 9.492], [7.586, 9.566, 8.235], [0.325, 8.695, 6.364], [10.347, 1.604, 8.716], [0.586, 2.57, 6.089], [10.301, 6.236, 15.789], [6.732, 8.081, 6.23], [6.558, 9.115, 12.905], [4.068, 7.951, 9.808], [8.71, 9.524, 21.905], [5.211, 6.801, 22.104], [1.712, 8.275, 23.49], [7.148, 0.269, 20.213], [3.453, 1.879, 23.914], [10.457, 0.438, 22.384], [5.204, 4.271, 21.907], [10.458, 5.687, 22.391], [7.223, 2.053, 16.503], [5.213, 8.274, 23.494], [3.434, 5.674, 20.293], [5.398, 8.317, 17.124], [6.959, 0.437, 22.391], [6.994, 5.396, 20.355], [6.956, 1.876, 23.919], [3.771, 3.161, 19.754], [10.461, 9.57, 23.857], [1.709, 6.8, 22.102], [1.413, 6.187, 18.241], [8.632, 4.399, 19.769], [1.707, 1.551, 22.098], [6.972, 6.338, 16.472], [8.705, 3.023, 23.495], [1.647, 9.438, 19.87], [1.63, 0.143, 18.157], [5.42, 6.417, 18.602], [10.375, 1.395, 18.351], [7.805, 7.882, 18.564], [1.705, 3.022, 23.491], [6.964, 9.57, 23.867], [2.608, 5.672, 14.873], [10.388, 8.256, 19.452], [3.46, 7.131, 23.914], [0.069, 4.832, 13.638], [3.454, 4.902, 17.846], [5.759, 8.772, 15.176], [10.086, 6.923, 17.917], [1.874, 4.584, 19.578], [10.457, 1.876, 23.915], [3.458, 5.687, 22.389], [8.71, 6.801, 22.103], [3.432, 7.065, 17.963], [3.266, 1.581, 18.708], [8.708, 1.554, 22.102], [3.257, 4.173, 15.965], [5.186, 0.129, 14.874], [3.463, 9.573, 23.865], [10.462, 7.128, 23.918], [1.352, 2.755, 18.846], [8.624, 9.474, 19.721], [5.216, 9.521, 21.909], [5.209, 1.55, 22.105], [6.588, 3.661, 18.544], [8.712, 8.274, 23.492], [6.958, 5.686, 22.392], [3.167, 2.142, 16.628], [8.908, 2.555, 19.14], [3.458, 0.437, 22.388], [6.948, 4.319, 23.868], [1.715, 9.522, 21.904], [3.032, 8.19, 19.431], [5.205, 3.025, 23.493], [8.64, 0.166, 18.081], [10.357, 0.239, 20.171], [7.202, 4.28, 16.638], [8.699, 4.273, 21.91], [6.962, 7.127, 23.919], [1.705, 4.272, 21.908], [5.151, 4.673, 19.734], [10.45, 4.319, 23.865], [3.454, 4.322, 23.865], [2.642, 8.146, 16.524], [10.456, 5.21, 20.189], [1.558, 1.925, 15.344], [1.708, 0.044, 14.741], [8.528, 0.723, 15.487], [4.184, 3.311, 12.638], [3.153, 0.337, 20.247], [7.09, 1.503, 18.611], [6.096, 0.41, 13.135], [1.39, 9.668, 16.5], [4.841, 7.308, 14.236], [9.232, 8.139, 14.869], [7.644, 9.214, 15.558], [5.317, 3.849, 15.855], [5.186, 1.726, 16.112], [2.183, 2.917, 9.932], [5.895, 6.859, 11.87], [1.564, 7.184, 15.253], [0.957, 3.785, 15.95], [7.818, 1.464, 13.66], [7.753, 3.948, 12.349], [8.736, 4.204, 15.308], [2.045, 4.68, 13.143], [8.743, 5.275, 13.085], [5.141, 1.125, 18.019], [8.294, 7.176, 13.08], [10.333, 1.299, 16.348], [2.884, 3.123, 14.195]]}, "structure_after_r2SCAN": {"cell_angstrom": [10.5, 10.5, 29.0], "elements": "O Si O O Si O O O Si O O O Si Si O O Si O O Si Si Si O O O O O O O Si Si O O Si O Si Si O Si O O O O O O O Si O O Si O Si O Si O Si O O O Si O O O Si O O Si Si O O O O O O Hf O O Hf O Hf O Hf O O Hf O O O O O O Hf O O Hf Hf O O Hf O Hf O O O O O O Hf Hf Hf O Hf O Hf Hf O Hf O O O O Hf O O O Hf Hf O O Hf O O O Hf O O Hf O O O Hf O O O O Mg O Sc Mg O Sc Mg Mg O Sc O O Sc Sc O Mg O O O O Sc Mg O O O O", "tags": "111010011110011110000000011011011100110100001000111110100110100100001011222122221211212122112121111122112111112221121122112212211222121112221221111111111111111111111111111", "positions_angstrom": [[10.018, 8.759, 16.672], [6.175, 7.582, 17.815], [6.008, 6.214, 8.98], [5.727, 4.44, 7.168], [2.676, 8.051, 10.7], [9.86, 3.636, 5.769], [4.069, 10.345, 7.507], [9.728, 9.542, 10.16], [0.549, 10.254, 10.748], [6.819, 3.748, 9.44], [0.508, 8.471, 13.904], [3.89, 1.062, 5.165], [5.192, 7.603, 5.953], [7.042, 2.567, 12.442], [1.031, 4.457, 9.44], [3.328, 5.602, 8.863], [1.686, 5.825, 9.021], [2.062, 2.992, 5.517], [9.553, 6.292, 5.927], [6.739, 4.906, 8.326], [4.602, 10.347, 5.962], [10.162, 10.208, 6.395], [0.714, 2.523, 7.705], [4.682, 3.587, 5.081], [3.867, 2.398, 7.423], [8.51, 5.548, 17.924], [0.536, 0.146, 12.285], [0.279, 1.008, 5.597], [8.768, 2.057, 8.894], [8.572, 8.721, 9.29], [3.622, 2.554, 5.804], [5.414, 2.269, 12.514], [3.196, 7.825, 12.212], [7.031, 7.963, 12.062], [6.201, 0.14, 6.13], [4.479, 6.776, 8.796], [4.424, 6.84, 12.779], [0.648, 1.306, 10.075], [4.22, 1.172, 8.449], [1.907, 9.45, 10.455], [7.399, 4.626, 5.193], [4.439, 8.884, 5.255], [8.222, 4.952, 7.64], [5.248, 6.187, 5.158], [5.889, 1.391, 8.838], [1.017, 6.368, 7.634], [5.783, 4.693, 5.576], [9.318, 7.638, 8.262], [2.34, 3.47, 11.693], [10.042, 4.953, 15.279], [1.596, 6.912, 10.253], [0.425, 10.087, 13.788], [9.393, 10.285, 14.269], [8.778, 4.847, 6.093], [7.678, 8.159, 10.54], [7.301, 9.563, 6.632], [8.658, 9.953, 5.854], [3.36, 1.34, 9.744], [3.858, 5.347, 12.653], [10.303, 7.266, 7.018], [7.421, 1.728, 11.053], [10.142, 0.188, 7.949], [4.367, 7.405, 7.323], [7.195, 2.162, 9.504], [7.586, 9.566, 8.235], [0.325, 8.695, 6.364], [10.347, 1.604, 8.716], [0.586, 2.57, 6.089], [10.045, 6.518, 15.772], [6.732, 8.081, 6.23], [6.396, 9.238, 12.823], [4.019, 7.957, 9.793], [8.303, 9.915, 21.886], [4.804, 7.192, 22.085], [1.305, 8.666, 23.471], [6.781, 0.614, 20.189], [3.046, 2.27, 23.895], [10.05, 0.83, 22.365], [4.797, 4.662, 21.888], [10.051, 6.078, 22.372], [6.887, 2.315, 16.5], [4.806, 8.665, 23.475], [3.036, 6.039, 20.251], [5.144, 8.69, 17.163], [6.552, 0.828, 22.372], [6.604, 5.728, 20.339], [6.55, 2.268, 23.9], [3.353, 3.52, 19.773], [10.054, 9.961, 23.838], [1.302, 7.191, 22.083], [1.096, 6.477, 18.26], [8.236, 4.743, 19.74], [1.3, 1.942, 22.079], [6.526, 6.577, 16.568], [8.298, 3.414, 23.476], [1.251, 9.818, 19.864], [1.261, 0.489, 18.127], [5.045, 6.842, 18.731], [10.007, 1.742, 18.317], [7.496, 8.169, 18.586], [1.298, 3.414, 23.472], [6.557, 9.961, 23.848], [2.345, 5.888, 14.783], [10.034, 8.6, 19.462], [3.053, 7.522, 23.895], [-0.167, 5.007, 13.645], [3.236, 5.228, 17.81], [5.538, 8.92, 15.211], [9.762, 7.23, 17.951], [1.473, 4.894, 19.629], [10.05, 2.267, 23.896], [3.052, 6.079, 22.37], [8.303, 7.192, 22.084], [3.08, 7.361, 18.062], [2.901, 1.936, 18.708], [8.301, 1.945, 22.082], [2.967, 4.445, 15.963], [4.96, 0.284, 14.89], [3.056, 9.964, 23.846], [10.055, 7.519, 23.899], [0.972, 3.1, 18.819], [8.264, 9.817, 19.712], [4.809, 9.912, 21.89], [4.802, 1.941, 22.086], [6.223, 4.007, 18.515], [8.305, 8.665, 23.472], [6.551, 6.077, 22.373], [2.841, 2.431, 16.629], [8.536, 2.898, 19.109], [3.051, 0.828, 22.369], [6.541, 4.71, 23.849], [1.308, 9.913, 21.885], [2.627, 8.575, 19.44], [4.798, 3.416, 23.474], [8.283, 0.471, 18.043], [9.961, 0.61, 20.148], [6.862, 4.536, 16.604], [8.292, 4.664, 21.891], [6.555, 7.518, 23.9], [1.298, 4.663, 21.889], [4.762, 5.014, 19.713], [10.043, 4.71, 23.845], [3.047, 4.713, 23.846], [2.399, 8.373, 16.522], [10.052, 5.587, 20.169], [1.216, 2.214, 15.381], [1.418, 0.337, 14.805], [8.222, 0.912, 15.538], [3.977, 3.4, 12.743], [2.75, 0.717, 20.245], [6.732, 1.83, 18.595], [5.861, 0.502, 13.134], [1.156, 9.886, 16.529], [4.753, 7.382, 14.259], [9.032, 8.351, 14.833], [7.415, 9.356, 15.538], [5.008, 4.062, 15.782], [4.853, 1.938, 16.1], [2.169, 2.925, 9.955], [5.784, 6.921, 11.876], [1.349, 7.395, 15.247], [0.678, 4.088, 16.012], [7.497, 1.63, 13.715], [7.45, 4.071, 12.382], [8.44, 4.542, 15.281], [1.819, 4.853, 13.087], [8.427, 5.364, 13.211], [4.78, 1.48, 18.038], [8.131, 7.306, 13.118], [9.938, 1.677, 16.317], [2.582, 3.331, 14.215]]}, "run_times": ["melt and quench of 2 cells with the learned potential PET-MAD, 64 runs (171 atoms): 2,186 to 6,576 s each on 4 vCPUs (AMD EPYC, Intel Xeon).", "r²SCAN relaxation, 127 runs (171 atoms): 106 to 808 s each on 16 vCPUs (AMD EPYC, Intel Xeon).", "HSE06 single point, 4 runs (171 atoms): 643 to 748 s each on 16 vCPUs (AMD EPYC)."]}